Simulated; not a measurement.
{"formula": "CsCu2MoBr8", "space_group": "C2/m", "property": "relaxed structure and formation energy", "method": {"name": "r²SCAN+U+rVV10 (U = 2.7 eV on Mo)", "program": "dft", "known_error": "On oxides and halides with a U in our tests, it missed measured formation enthalpies by 0.03 eV per atom and volumes by 2% on average. Its competing phases and elements may have used any of our builds. Put on one zero, their energies agreed within 0.13 meV per atom in nine of ten, but about one magnetic run in fifty ended in another state."}, "notes": ["A learned potential took the relaxation's first steps, and DFT finished it. No distortion of lower symmetry was looked for, except any that an order of spins or orbitals brings, so the crystal may be unstable against one.", "The hull is built from a list of measured and predicted phases of these elements, in the same method. Most of those were relaxed by a learned potential and then loosely by DFT, which in a few left the potential's cell as it was.", "The energies of the metals with a U, and of O₂, F₂ and Cl₂, each have a shift that is fitted to measured formation enthalpies.", "A label such as Br1 counts that element's sites, in the structure's order.", "The formation energy is relative to bcc Cs, fcc Cu, Mo's fitted energy and solid Br₂.", "Our list of phases has no other structure of this formula, so none was compared.", "r²SCAN binds monovalent Cu in halides too weakly against divalent Cu and the metal, by 0.3 to 0.5 eV for each Cu atom in our tests against measurement. So it makes the real CuCl, CuBr and CuI unstable, and halides with less Cu too stable.", "r²SCAN+U+rVV10 can choose the wrong magnetic order, or give one to a crystal that really has none."], "caution": "Some of these results are doubtful; see the notes after them.", "structure": {"cell": {"a": 10.311, "b": 7.33, "c": 10.016, "beta": 98.11}, "sites": [["Cs", "2a", 0, 0, 0], ["Cu", "4i", 0.365, 0, 0.7026], ["Mo", "2c", 0, 0, 0.5], ["Br", "4i", 0.2496, 0, 0.4847], ["Br", "4i", 0.3346, 0, 0.9246], ["Br", "8j", 0.0251, 0.2451, 0.6915]], "relaxed_in": "r²SCAN+U+rVV10 (U = 2.7 eV on Mo)", "before_relaxation": {"source": "a calculated one from the Alexandria database", "space_group": "C2/m", "cell": {"a": 10.854, "b": 7.257, "c": 10.47, "beta": 98.46}, "sites": [["Cs", "2a", 0, 0, 0], ["Cu", "4i", 0.3723, 0, 0.6965], ["Mo", "2c", 0, 0, 0.5], ["Br", "4i", 0.233, 0, 0.4952], ["Br", "4i", 0.3224, 0, 0.9043], ["Br", "8j", 0.027, 0.2451, 0.6757]]}}, "values": {"formation_energy_eV_per_atom": -0.775, "energy_above_hull_meV_per_atom": 105, "band_gap_eV": 0.0, "states_at_fermi_level_per_eV_per_atom": 0.25, "unenhanced_sommerfeld_coefficient_mJ_per_K2_per_mol_of_atoms": 0.59, "density_g_per_cm3": 4.41, "volume_Å3_per_atom": 31.23, "magnetic_order": "ferrimagnetic", "kind_of_order_is_decided_in_this_method": true, "net_moment_μB_per_formula_unit": 1.0, "dimensions_of_bonding": 3, "is_polar": false, "nearest_neighbours_Å": {"Cu–Br": 2.29, "Mo–Br": 2.6, "Cs–Br": 3.61}, "neighbours": {"Cs": "10 Br (4 at 3.61, 2 at 3.63 and 4 at 4.07 Å)", "Cu": "4 Br (1 at 2.29, 1 at 2.33 and 2 at 2.51 Å) [CuBr₄, with angles of 96, 102, 103 and 142°]", "Mo": "6 Br (2 at 2.60 and 4 at 2.61 Å) [MoBr₆ octahedron, angles 87 to 93°]", "Br1": "1 Cu at 2.33 Å and 1 Mo at 2.60 Å (Cu–Br–Mo 109°)", "Br2": "1 Cu at 2.29 Å and 3 Cs (1 at 3.63 and 2 at 4.07 Å)", "Br3": "1 Cu at 2.51 Å, 1 Mo at 2.61 Å (Cu–Br–Mo 123°) and 1 Cs at 3.61 Å"}, "lowest_mixture_of_other_formulas": [{"formula": "CuBr2", "space_group": "C2/m", "share_of_atoms": 0.5, "formation_energy_eV_per_atom": -0.422, "structure_is_from": "the Materials Project"}, {"formula": "Cs3Mo2Br9", "space_group": "P6_3/mmc", "share_of_atoms": 0.389, "formation_energy_eV_per_atom": -1.465, "structure_is_from": "the Materials Project"}, {"formula": "MoBr3", "space_group": "R-3", "share_of_atoms": 0.111, "formation_energy_eV_per_atom": -0.895, "structure_is_by_analogy": true}], "energy_above_that_mixture_meV_per_atom": 105}, "notes_on_the_results": {"notes": ["The states at the Fermi level are averaged over about 0.1 eV. Its bands overlap so little that this average may be what gives it most of them, so they and the Sommerfeld coefficient are only rough.", "Through its 4 Br, Cu shares corners with 3 Mo. Through its 6 Br, Mo shares corners with 6 Cu. That count leaves out Cs.", "Occupations of the d shells' natural orbitals, out of 1 for each spin, with U = 2.7 eV on Mo: Mo, majority 0.99, 0.95 × 2, 0.42, 0.41 and minority 0.32, 0.31, 0.10 × 2, 0.09.", "The electrons with a U may settle in several states, and this is the lowest that a search found in this cell.", "It has no gap, as the valence and conduction bands overlap, by at least 0.10 eV.", "The crystal comes out as a metal with its U, which suits insulators: a U favours moments, and an order of charges or orbitals that would open a gap can be missed."]}, "run_times": {"relaxation_and_ground_state": ["The learned potential PET-MAD, first guess at the structure, which DFT may not use (12 atoms): 15 s on 4 vCPUs (Intel Xeon).", "r²SCAN+U+rVV10 single point (12 atoms, 30 k-points, spin-polarised): 2.6 min on 4 vCPUs (Intel Xeon).", "r²SCAN+U+rVV10 single point (24 atoms, 50 k-points, spin-polarised, light settings): 45 s on 16 vCPUs (Intel Xeon).", "r²SCAN+U+rVV10 search for the lowest filling of the orbitals, 2 runs (12 atoms, 9 k-points, spin-polarised, light settings): 27 to 55 s each on 4 vCPUs (Intel Xeon).", "r²SCAN+U+rVV10 single point, 11 runs (12 atoms, spin-polarised): from 14 s (18 k-points, light settings) to 50 s (30 k-points) on 4 vCPUs (Intel Xeon), summing to 5.8 min.", "r²SCAN+U+rVV10 single point, 23 runs: from 12 s (12 atoms, 96 k-points, light settings) to 2.1 min (48 atoms, 64 k-points, spin-polarised) on 16 vCPUs (Intel Xeon), summing to 14 min.", "r²SCAN+U+rVV10 relaxation, 2 runs (spin-polarised): 57 s (12 atoms, 108 k-points, 9 steps) and 3.2 min (48 atoms, 36 k-points, 5 steps) on 16 vCPUs (Intel Xeon).", "r²SCAN+U+rVV10 single point with band energies, 5 runs (12 atoms, 256 k-points, spin-polarised): from 33 s (bands at 30 k-points) to 75 s (bands at 20 k-points) on 16 vCPUs (Intel Xeon), summing to 3.8 min.", "Together these used 6.9 vCPU-hours."]}}